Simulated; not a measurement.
{"formula": "ZnBe2Se3", "space_group": "Cc", "property": "shifts of the vibrations at Γ with pressure", "method": {"name": "harmonic modes at Γ, from force constants by perturbation theory in r²SCAN, in cells with 2% less and more volume, with the shape and atoms relaxed", "program": "The DFT code, with our own scripts for the modes and their slopes", "known_error": "In our tests on 14 insulators without moments, half of 62 measured slopes, all under 10 cm⁻¹ per GPa, were met within 0.4, and nine in ten within 1.1."}, "notes": ["A Grüneisen parameter is −d ln ν/d ln V, and a slope is that times the frequency over the bulk modulus, both at zero pressure and 0 K.", "In our tests, two codes' Grüneisen parameters differed by up to 0.15 for lines above 170 cm⁻¹, and mostly by up to 0.4 for those from 90 to 150, and none under 90 was compared. For a line near 90 cm⁻¹ that pressure softens fast, they were −5.9 and −4.4.", "Polar modes are taken at their transverse frequencies.", "The cell's angles change too, so the axes' changes needn't add up to the volume's.", "The remaining notes are on the crystal's structure and ground state.", "The gap in r²SCAN is typically 20 to 30% too narrow, by our tests."], "values": {"highest_mode_slope_cm-1_per_GPa": 9.3, "highest_mode_gruneisen_parameter": 1.33, "least_gruneisen_parameter_of_modes_from_50_cm-1": -0.4, "modes": [{"frequency_cm-1": 78, "symmetry": "A″", "allowed_in": "Raman and infrared", "gruneisen_parameter": -0.4, "slope_cm-1_per_GPa": -0.4, "kinetic_energy_and_motion": "Se 57%, Zn 41%"}, {"frequency_cm-1": 79, "symmetry": "A′", "allowed_in": "Raman and infrared", "gruneisen_parameter": -0.4, "slope_cm-1_per_GPa": -0.4, "kinetic_energy_and_motion": "Se 59%, Zn 38%"}, {"frequency_cm-1": 95, "symmetry": "A″", "allowed_in": "Raman and infrared", "gruneisen_parameter": -0.3, "slope_cm-1_per_GPa": -0.4, "kinetic_energy_and_motion": "Se 56%, Zn 41%"}, {"frequency_cm-1": 105, "symmetry": "A′", "allowed_in": "Raman and infrared", "gruneisen_parameter": 0.0, "slope_cm-1_per_GPa": -0.1, "kinetic_energy_and_motion": "Se 64%, Zn 32%"}, {"frequency_cm-1": 121, "symmetry": "A′", "allowed_in": "Raman and infrared", "gruneisen_parameter": 0.1, "slope_cm-1_per_GPa": 0.2, "kinetic_energy_and_motion": "Se 69%, Zn 25%"}, {"frequency_cm-1": 124, "symmetry": "A″", "allowed_in": "Raman and infrared", "gruneisen_parameter": 0.1, "slope_cm-1_per_GPa": 0.2, "kinetic_energy_and_motion": "Se 75%, Zn 20%"}, {"frequency_cm-1": 140, "symmetry": "A″", "allowed_in": "Raman and infrared", "gruneisen_parameter": 0.4, "slope_cm-1_per_GPa": 0.8, "kinetic_energy_and_motion": "Se 64%, Zn 31%"}, {"frequency_cm-1": 145, "symmetry": "A′", "allowed_in": "Raman and infrared", "gruneisen_parameter": 0.4, "slope_cm-1_per_GPa": 0.8, "kinetic_energy_and_motion": "Se 73%, Zn 22%"}, {"frequency_cm-1": 157, "symmetry": "A′", "allowed_in": "Raman and infrared", "gruneisen_parameter": 0.4, "slope_cm-1_per_GPa": 0.9, "kinetic_energy_and_motion": "Se 79%, Zn 16%"}, {"frequency_cm-1": 162, "symmetry": "A″", "allowed_in": "Raman and infrared", "gruneisen_parameter": 0.5, "slope_cm-1_per_GPa": 1.0, "kinetic_energy_and_motion": "Se 81%"}, {"frequency_cm-1": 188, "symmetry": "A″", "allowed_in": "Raman and infrared", "gruneisen_parameter": 1.12, "slope_cm-1_per_GPa": 2.8, "kinetic_energy_and_motion": "Se 100%"}, {"frequency_cm-1": 189, "symmetry": "A′", "allowed_in": "Raman and infrared", "gruneisen_parameter": 1.1, "slope_cm-1_per_GPa": 2.8, "kinetic_energy_and_motion": "Se 93%"}, {"frequency_cm-1": 194, "symmetry": "A″", "allowed_in": "Raman and infrared", "gruneisen_parameter": 1.15, "slope_cm-1_per_GPa": 3.0, "kinetic_energy_and_motion": "Se 95%"}, {"frequency_cm-1": 197, "symmetry": "A′", "allowed_in": "Raman and infrared", "gruneisen_parameter": 1.15, "slope_cm-1_per_GPa": 3.0, "kinetic_energy_and_motion": "Se 98%"}, {"frequency_cm-1": 205, "symmetry": "A″", "allowed_in": "Raman and infrared", "gruneisen_parameter": 1.07, "slope_cm-1_per_GPa": 3.0, "kinetic_energy_and_motion": "Se 85%"}, {"frequency_cm-1": 221, "symmetry": "A′", "allowed_in": "Raman and infrared", "gruneisen_parameter": 1.48, "slope_cm-1_per_GPa": 4.4, "kinetic_energy_and_motion": "Se 50%, Zn 50%"}, {"frequency_cm-1": 226, "symmetry": "A″", "allowed_in": "Raman and infrared", "gruneisen_parameter": 1.59, "slope_cm-1_per_GPa": 4.8, "kinetic_energy_and_motion": "Se 59%, Zn 40%"}, {"frequency_cm-1": 227, "symmetry": "A″", "allowed_in": "Raman and infrared", "gruneisen_parameter": 1.44, "slope_cm-1_per_GPa": 4.4, "kinetic_energy_and_motion": "Se 62%, Zn 38%"}, {"frequency_cm-1": 229, "symmetry": "A′", "allowed_in": "Raman and infrared", "gruneisen_parameter": 1.53, "slope_cm-1_per_GPa": 4.7, "kinetic_energy_and_motion": "Se 65%, Zn 35%"}, {"frequency_cm-1": 230, "symmetry": "A′", "allowed_in": "Raman and infrared", "gruneisen_parameter": 1.44, "slope_cm-1_per_GPa": 4.5, "kinetic_energy_and_motion": "Se 66%, Zn 34%"}, {"frequency_cm-1": 233, "symmetry": "A″", "allowed_in": "Raman and infrared", "gruneisen_parameter": 1.36, "slope_cm-1_per_GPa": 4.3, "kinetic_energy_and_motion": "Se 65%, Zn 35%"}, {"frequency_cm-1": 425, "symmetry": "A′", "allowed_in": "Raman and infrared", "gruneisen_parameter": 2.08, "slope_cm-1_per_GPa": 11.9, "kinetic_energy_and_motion": "Be 93%; stretches Be–Se"}, {"frequency_cm-1": 431, "symmetry": "A″", "allowed_in": "Raman and infrared", "gruneisen_parameter": 1.93, "slope_cm-1_per_GPa": 11.2, "kinetic_energy_and_motion": "Be 93%; stretches Be–Se"}, {"frequency_cm-1": 442, "symmetry": "A′", "allowed_in": "Raman and infrared", "gruneisen_parameter": 1.94, "slope_cm-1_per_GPa": 11.6, "kinetic_energy_and_motion": "Be 93%; stretches Be–Se"}, {"frequency_cm-1": 448, "symmetry": "A″", "allowed_in": "Raman and infrared", "gruneisen_parameter": 1.93, "slope_cm-1_per_GPa": 11.6, "kinetic_energy_and_motion": "Be 95%; stretches Be–Se"}, {"frequency_cm-1": 461, "symmetry": "A′", "allowed_in": "Raman and infrared", "gruneisen_parameter": 1.78, "slope_cm-1_per_GPa": 11.0, "kinetic_energy_and_motion": "Be 91%; stretches Be–Se"}, {"frequency_cm-1": 473, "symmetry": "A″", "allowed_in": "Raman and infrared", "gruneisen_parameter": 1.63, "slope_cm-1_per_GPa": 10.4, "kinetic_energy_and_motion": "Be 93%; stretches Be–Se"}, {"frequency_cm-1": 476, "symmetry": "A′", "allowed_in": "Raman and infrared", "gruneisen_parameter": 1.63, "slope_cm-1_per_GPa": 10.4, "kinetic_energy_and_motion": "Be 92%; stretches Be–Se"}, {"frequency_cm-1": 489, "symmetry": "A″", "allowed_in": "Raman and infrared", "gruneisen_parameter": 1.43, "slope_cm-1_per_GPa": 9.4, "kinetic_energy_and_motion": "Be 97%; stretches Be–Se"}, {"frequency_cm-1": 491, "symmetry": "A″", "allowed_in": "Raman and infrared", "gruneisen_parameter": 1.33, "slope_cm-1_per_GPa": 8.8, "kinetic_energy_and_motion": "Be 96%; stretches Be–Se"}, {"frequency_cm-1": 504, "symmetry": "A′", "allowed_in": "Raman and infrared", "gruneisen_parameter": 1.24, "slope_cm-1_per_GPa": 8.4, "kinetic_energy_and_motion": "Be 97%; stretches Be–Se"}, {"frequency_cm-1": 511, "symmetry": "A′", "allowed_in": "Raman and infrared", "gruneisen_parameter": 1.23, "slope_cm-1_per_GPa": 8.5, "kinetic_energy_and_motion": "Be 97%; stretches Be–Se"}, {"frequency_cm-1": 523, "symmetry": "A″", "allowed_in": "Raman and infrared", "gruneisen_parameter": 1.33, "slope_cm-1_per_GPa": 9.3, "kinetic_energy_and_motion": "Be 99%; stretches Be–Se"}], "bulk_modulus_GPa": 74, "percent_change_of_axes_for_1_percent_of_volume": {"a": 0.33, "b": 0.33, "c": 0.34}}, "structure": {"cell": {"a": 6.517, "b": 11.322, "c": 6.505, "beta": 109.1}, "sites": [["Zn", "4a", 0, 0.0863, 0], ["Be", "4a", -0.0002, 0.4167, 0.0014], ["Be", "4a", 0.002, 0.2543, 0.502], ["Se", "4a", 0.1047, 0.4183, 0.3682], ["Se", "4a", 0.1349, 0.2621, 0.8701], ["Se", "4a", 0.1394, 0.0951, 0.3934]], "relaxed_in": "r²SCAN", "starting_structure": "a calculated one from the Alexandria database"}, "ground_state": {"method": "r²SCAN", "program": "dft", "energy_above_hull_meV_per_atom": 14, "magnetic_order": "none"}, "notes_on_the_results": {"notes": ["A separate calculation of its harmonic spectrum, by frozen waves, found no imaginary mode at its own wavevectors."]}, "run_times": {"this_property": ["r²SCAN relaxation in a fixed cell, 7 runs (12 atoms, 192 k-points): from 11 s (1 step) to 33 s (3 steps) on 16 vCPUs (AMD EPYC), summing to 2.3 min.", "r²SCAN DFPT Γ-point phonons with their ground state, 3 runs (12 atoms, 36 k-points): 24 to 26 s each on 16 vCPUs (AMD EPYC), summing to 75 s.", "Together these used 57 vCPU-minutes."]}}